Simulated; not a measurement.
{"material": "amorphous Al₀.₆La₀.₄O₀.₉₁N₀.₃₉ on GaN", "family": "amorphous insulators on GaN and silicon carbide", "design": {"channel": "GaN", "host": "Al", "guest": "La", "share": 0.4, "nitrogen": 0.3}, "what": "one cell of amorphous Al₀.₆La₀.₄O₀.₉₁N₀.₃₉", "formula": "Al30La20N20O45", "method": "Quenched from the melt with the learned potential PET-MAD, which also gave the vibrations, and relaxed with its cell in r²SCAN (our DFT code). The gap with vibrations is from one snapshot, so its difference from the gap at rest is noisy. A gap is at Γ. It passes over one filled level for every 20 anions, and up to as many empty ones that are spread over fewer than ten atoms. The optical permittivity is from r²SCAN in VASP.", "check_against_measurements": {"summary": "Barriers for holes were compared with 18 photoemission values from three groups, mostly of simple oxides on GaN. A change of insulator within one group's values was 0.63 eV off, against 1.03 eV for predicting no change, but among the metal oxides alone it was hardly better than predicting no change. Barriers for electrons failed the same check (1.6 eV off, no better than no change), and oxynitrides, the interface's own dipole and the other properties are unchecked.", "properties": {"barrier for holes": {"bar": "missed, with an error in a change of 0.63 eV, where 0.5 was allowed and predicting no change gives 1.03", "least_change_taken_as_resolved": "0.65 eV"}}, "failed": {"barrier for electrons": "an error in a change of 1.63 eV, against a bar of 0.50 and 1.60 for predicting no change"}}, "known_limit": "Against 12 measured cases on GaN and SiC, ten of this method's conduction edges were within about 0.8 eV, as often high as low. MgO's was about 3 eV too low, and that of an oxide of Al and Ti 1.5 eV too high. So a change in the barrier for electrons between insulators was no better than predicting none.", "caveats": ["By our own rule, a cell is partly crystallised if its cations' strongest Bragg peak is over half a perfect crystal's. Glassy ones have 0.15 to 0.4 of it, and some lie between.", "The hybrid's gaps of these glasses can miss those of real films by about 2 eV either way. Silica's is 9.9 eV against a measured 8.9 (Afanas'ev and Stesmans, 2000), and MgO's barriers on GaN are 2.3 eV for holes and 0.1 for electrons, against a measured 1.2 and 2.8 (Supardan and colleagues, 2019)."], "quench_ps": 13.8, "partly_crystallised": false, "density_g_cm3": 4.374, "optical_permittivity_zz": 3.81, "gap_ev": {"r2scan": 2.802, "hse06": 3.606, "dielectric_dependent_pbe0": 4.427, "dielectric_dependent_pbe0_with_vibrations": 4.296}, "cations": {"Al": {"anions_around": 4.033, "median_bond_angstrom": 1.815}, "La": {"anions_around": 6.05, "median_bond_angstrom": 2.523}}, "largest_force_left_ev_angstrom": 0.029, "structure_from_learned_potential": {"lattice_angstrom": [[12.033, 0.0, 0.0], [0.0, 12.033, 0.0], [0.0, 0.0, 12.033]], "sites_fractional": [["La", 0.864, 0.6506, 0.7089], ["Al", 0.6753, 0.3397, 0.777], ["Al", 0.6809, 0.9404, 0.2112], ["Al", 0.1132, 0.5162, 0.8403], ["Al", 0.7911, 0.1872, 0.8787], ["O", 0.1951, 0.9663, 0.282], ["O", 0.6044, 0.8635, 0.9462], ["N", 0.4129, 0.1975, 0.9294], ["Al", 0.6288, 0.3265, 0.0329], ["La", 0.5104, 0.8392, 0.7625], ["O", 0.4253, 0.1332, 0.155], ["N", 0.5381, 0.3207, 0.7125], ["Al", 0.5418, 0.5654, 0.372], ["O", 0.507, 0.7422, 0.5752], ["O", 0.489, 0.6441, 0.7908], ["O", 0.1978, 0.0535, 0.6006], ["O", 0.0441, 0.6105, 0.757], ["O", 0.2906, 0.7788, 0.2035], ["O", 0.2593, 0.3197, 0.0613], ["Al", 0.5157, 0.8083, 0.0511], ["O", 0.7955, 0.2327, 0.7304], ["Al", 0.0666, 0.1083, 0.5666], ["Al", 0.0591, 0.0116, 0.3097], ["Al", 0.8821, 0.3456, 0.3292], ["La", 0.6591, 0.6033, 0.9173], ["La", 0.1623, 0.9059, 0.0743], ["La", 0.5949, 0.5476, 0.6374], ["N", 0.643, 0.9674, 0.356], ["O", 0.05, 0.4763, 0.97], ["Al", 0.4835, 0.5027, 0.119], ["O", 0.9509, 0.0369, 0.6342], ["La", 0.8735, 0.365, 0.5863], ["Al", 0.1084, 0.3105, 0.4549], ["O", 0.4931, 0.3508, 0.0906], ["O", 0.5464, 0.479, 0.2531], ["N", 0.5337, 0.685, 0.1409], ["N", 0.4166, 0.6494, 0.3664], ["La", 0.1552, 0.7719, 0.8034], ["N", 0.7808, 0.0392, 0.139], ["La", 0.3345, 0.3781, 0.8608], ["O", 0.3992, 0.7738, 0.9622], ["Al", 0.1803, 0.3145, 0.6601], ["N", 0.6483, 0.243, 0.9022], ["Al", 0.2412, 0.9162, 0.5871], ["Al", 0.6548, 0.7083, 0.2298], ["N", 0.8449, 0.6686, 0.9551], ["O", 0.9433, 0.8351, 0.7691], ["O", 0.1838, 0.2835, 0.3328], ["N", 0.874, 0.8232, 0.5286], ["Al", 0.961, 0.7201, 0.0381], ["Al", 0.0321, 0.6256, 0.2908], ["O", 0.7942, 0.2615, 0.4205], ["O", 0.6919, 0.4559, 0.0395], ["O", 0.8691, 0.2328, 0.9882], ["O", 0.1835, 0.9535, 0.9038], ["O", 0.9875, 0.3872, 0.4212], ["Al", 0.8218, 0.1901, 0.1234], ["La", 0.6186, 0.3139, 0.3155], ["O", 0.9875, 0.6289, 0.1502], ["O", 0.7282, 0.0261, 0.5904], ["N", 0.7885, 0.5369, 0.5513], ["O", 0.7381, 0.8102, 0.1766], ["O", 0.152, 0.3949, 0.7756], ["N", 0.7258, 0.4802, 0.7758], ["N", 0.9367, 0.9198, 0.3081], ["La", 0.8036, 0.8639, 0.9069], ["La", 0.4503, 0.0284, 0.3177], ["O", 0.1052, 0.7365, 0.9975], ["Al", 0.3908, 0.6357, 0.9011], ["Al", 0.2267, 0.8315, 0.3278], ["Al", 0.7906, 0.5735, 0.4028], ["N", 0.9184, 0.2877, 0.1967], ["O", 0.7921, 0.4589, 0.3066], ["O", 0.5186, 0.455, 0.4727], ["La", 0.6776, 0.83, 0.5086], ["O", 0.5099, 0.0531, 0.7956], ["O", 0.3509, 0.5482, 0.1741], ["Al", 0.9087, 0.9599, 0.1638], ["La", 0.2816, 0.4949, 0.3772], ["Al", 0.3999, 0.6816, 0.2215], ["La", 0.1094, 0.2497, 0.1691], ["O", 0.6804, 0.241, 0.1398], ["N", 0.251, 0.5812, 0.8821], ["O", 0.1292, 0.5197, 0.2723], ["La", 0.2946, 0.0714, 0.795], ["O", 0.2283, 0.378, 0.5284], ["N", 0.6646, 0.6575, 0.3701], ["N", 0.113, 0.8321, 0.6095], ["O", 0.267, 0.6356, 0.5349], ["O", 0.0343, 0.0567, 0.1651], ["O", 0.8, 0.0488, 0.8331], ["N", 0.1018, 0.7428, 0.3687], ["Al", 0.9466, 0.7966, 0.3973], ["Al", 0.3859, 0.7246, 0.4938], ["Al", 0.164, 0.7346, 0.5081], ["La", 0.1826, 0.5708, 0.0773], ["N", 0.302, 0.8504, 0.461], ["O", 0.4659, 0.5306, 0.9741], ["O", 0.0345, 0.0995, 0.422], ["O", 0.9059, 0.6554, 0.3585], ["N", 0.3076, 0.2468, 0.7102], ["N", 0.058, 0.2554, 0.5919], ["O", 0.536, 0.9271, 0.1462], ["Al", 0.8153, 0.0792, 0.6905], ["Al", 0.3866, 0.2473, 0.071], ["O", 0.6966, 0.7568, 0.7407], ["O", 0.9506, 0.8683, 0.0582], ["Al", 0.9686, 0.8818, 0.6318], ["La", 0.4209, 0.2846, 0.5579], ["Al", 0.5156, 0.202, 0.8124], ["La", 0.8151, 0.0587, 0.4199], ["La", 0.8837, 0.4613, 0.0661], ["La", 0.5588, 0.0664, 0.007], ["O", 0.3229, 0.8891, 0.708], ["O", 0.4947, 0.191, 0.3997]]}, "structure_after_r2scan": {"lattice_angstrom": [[11.865, -0.315, -0.048], [-0.315, 12.042, -0.17], [-0.048, -0.17, 12.2]], "sites_fractional": [["La", 0.8633, 0.6541, 0.7153], ["Al", 0.6843, 0.343, 0.7732], ["Al", 0.6818, 0.938, 0.2126], ["Al", 0.1094, 0.5118, 0.8438], ["Al", 0.8009, 0.1968, 0.8763], ["O", 0.2091, 0.9669, 0.2878], ["O", 0.6117, 0.8545, 0.9507], ["N", 0.4229, 0.1945, 0.9227], ["Al", 0.6249, 0.3245, 0.0293], ["La", 0.5104, 0.8299, 0.7668], ["O", 0.4142, 0.1171, 0.1395], ["N", 0.5497, 0.3082, 0.7037], ["Al", 0.5302, 0.558, 0.3768], ["O", 0.4982, 0.7326, 0.5813], ["O", 0.493, 0.6342, 0.7981], ["O", 0.2072, 0.0499, 0.5969], ["O", 0.0396, 0.6024, 0.7616], ["O", 0.2904, 0.773, 0.2072], ["O", 0.2565, 0.2976, 0.046], ["Al", 0.5198, 0.8016, 0.0562], ["O", 0.8094, 0.2425, 0.7318], ["Al", 0.0765, 0.1071, 0.572], ["Al", 0.0775, 0.0247, 0.313], ["Al", 0.8824, 0.3495, 0.336], ["La", 0.6622, 0.5998, 0.9241], ["La", 0.1699, 0.9208, 0.0752], ["La", 0.5973, 0.5455, 0.6356], ["N", 0.6403, 0.9675, 0.3553], ["O", 0.0472, 0.475, 0.9745], ["Al", 0.4743, 0.4979, 0.1234], ["O", 0.9602, 0.0339, 0.6345], ["La", 0.8849, 0.3742, 0.5899], ["Al", 0.1055, 0.2823, 0.4491], ["O", 0.4895, 0.3465, 0.0912], ["O", 0.5387, 0.476, 0.2548], ["N", 0.5303, 0.682, 0.1496], ["N", 0.405, 0.6378, 0.3701], ["La", 0.1553, 0.7724, 0.8018], ["N", 0.7858, 0.0386, 0.1474], ["La", 0.3285, 0.3722, 0.867], ["O", 0.4022, 0.7664, 0.9668], ["Al", 0.1789, 0.315, 0.6589], ["N", 0.6579, 0.2497, 0.8971], ["Al", 0.245, 0.9119, 0.5876], ["Al", 0.6514, 0.7072, 0.2435], ["N", 0.8419, 0.6889, 0.9415], ["O", 0.949, 0.84, 0.767], ["O", 0.1824, 0.2958, 0.3215], ["N", 0.8723, 0.8251, 0.5246], ["Al", 0.9571, 0.7335, 0.033], ["Al", 0.0181, 0.6323, 0.2806], ["O", 0.7899, 0.2657, 0.4218], ["O", 0.6959, 0.4544, 0.0448], ["O", 0.8743, 0.2325, 0.9947], ["O", 0.1938, 0.9588, 0.9065], ["O", 0.9977, 0.3799, 0.4253], ["Al", 0.8159, 0.1886, 0.1234], ["La", 0.6168, 0.3157, 0.3083], ["O", 0.9776, 0.6454, 0.1421], ["O", 0.7358, 0.0359, 0.588], ["N", 0.7913, 0.5384, 0.5517], ["O", 0.7392, 0.8084, 0.1905], ["O", 0.1449, 0.3931, 0.7743], ["N", 0.7281, 0.4881, 0.7765], ["N", 0.9484, 0.9334, 0.3155], ["La", 0.8102, 0.8772, 0.9027], ["La", 0.4474, 0.0239, 0.3085], ["O", 0.1038, 0.7506, 0.9935], ["Al", 0.3927, 0.6289, 0.9055], ["Al", 0.2275, 0.8294, 0.3283], ["Al", 0.7863, 0.5777, 0.4076], ["N", 0.9075, 0.2896, 0.2028], ["O", 0.7956, 0.4613, 0.3114], ["O", 0.5155, 0.4484, 0.4738], ["La", 0.6775, 0.8312, 0.5198], ["O", 0.5176, 0.0472, 0.7974], ["O", 0.3392, 0.5405, 0.1737], ["Al", 0.9163, 0.9676, 0.1723], ["La", 0.2465, 0.4898, 0.3755], ["Al", 0.3951, 0.6742, 0.2284], ["La", 0.1019, 0.2652, 0.1583], ["O", 0.6703, 0.2296, 0.1271], ["N", 0.2473, 0.5813, 0.8858], ["O", 0.0974, 0.5159, 0.2514], ["La", 0.3011, 0.0709, 0.7926], ["O", 0.2312, 0.3615, 0.524], ["N", 0.6572, 0.6541, 0.3803], ["N", 0.1112, 0.8281, 0.6087], ["O", 0.249, 0.6302, 0.5322], ["O", 0.0498, 0.0662, 0.1724], ["O", 0.8114, 0.0592, 0.8274], ["N", 0.0971, 0.7434, 0.3645], ["Al", 0.9449, 0.8045, 0.3945], ["Al", 0.3778, 0.7152, 0.4961], ["Al", 0.1575, 0.7343, 0.5036], ["La", 0.1794, 0.5935, 0.0747], ["N", 0.3006, 0.8422, 0.4633], ["O", 0.4618, 0.5254, 0.9801], ["O", 0.068, 0.123, 0.4223], ["O", 0.8945, 0.6646, 0.3496], ["N", 0.3032, 0.2498, 0.713], ["N", 0.0521, 0.251, 0.5953], ["O", 0.5394, 0.9258, 0.1441], ["Al", 0.8283, 0.0888, 0.6876], ["Al", 0.3849, 0.2342, 0.0626], ["O", 0.695, 0.7701, 0.7254], ["O", 0.9547, 0.8801, 0.0631], ["Al", 0.9703, 0.8817, 0.6301], ["La", 0.421, 0.2787, 0.5558], ["Al", 0.5274, 0.1986, 0.8093], ["La", 0.8083, 0.0657, 0.4165], ["La", 0.8869, 0.4573, 0.0838], ["La", 0.5606, 0.0625, 0.0041], ["O", 0.3239, 0.886, 0.7081], ["O", 0.4891, 0.1911, 0.389]]}, "run_times": ["r²SCAN and HSE06 on the channel's crystal in our DFT code (4 atoms): 11 s on 16 vCPUs (Intel Xeon).", "melt, quench and vibrations of the glass with PET-MAD, 6 runs (115 atoms): 1,053 to 2,786 s each on 4 vCPUs (AMD EPYC, Intel Xeon).", "r²SCAN relaxation of the glass in our DFT code, 6 runs (115 atoms): 162 to 498 s each on 16 vCPUs (AMD EPYC, Intel Xeon).", "levels of the glass in our DFT code, once with HSE06 and twice with dielectric-dependent PBE0, 6 runs (115 atoms): 382 to 1,096 s each on 16 vCPUs (AMD EPYC, Intel Xeon).", "melt and quench of the insulator on the channel with PET-MAD, 10 runs (291 atoms): 947 to 2,076 s each on 16 vCPUs (AMD EPYC).", "r²SCAN relaxation of the stack in our DFT code, 10 runs (381 atoms): 476 to 1,132 s each on 16 vCPUs (Intel Xeon)."]}